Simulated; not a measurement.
{"formula": "C10H12ClN3O3S", "space_group": "Cc", "property": "refractive index and optical absorption", "method": {"name": "r²SCAN+rVV10 by independent particles, moved to HSE06's gap, without excitons, local fields, phonons or spin–orbit coupling", "program": "dft", "known_error": "In our tests on three crystals of molecules or rare-gas atoms the refractive index was 6 to 9% too high, partly because their relaxed cells are denser than the measured ones."}, "notes": ["Local fields, which are strong in a molecule or a molecular ion, would lower the index most along its bonds, and can halve the birefringence, though they hardly changed a carbonate's.", "The onsets rest on HSE06's gap, which is too narrow in such crystals, and leave out excitons, which lower a real edge and so take back much of that error, or reverse it. In our two tests, that gap lay 0.3 and 0.4 eV above the measured edge of absorption.", "Coordinates of k are in the reciprocal axes of the conventional cell.", "The remaining notes are on the crystal's structure and ground state.", "In a crystal of molecules, the gap in r²SCAN+rVV10 was typically 35 to 45% narrower than by G₀W₀ in our tests."], "structure": {"cell": {"a": 8.343, "b": 15.532, "c": 10.253, "beta": 112.9}, "sites": [["C", "4a", 0, 0.004, 0], ["C", "4a", 0.0149, 0.1409, 0.3436], ["C", "4a", 0.1366, 0.0539, 0.5567], ["C", "4a", 0.1424, 0.1258, 0.4774], ["C", "4a", 0.2958, 0.2053, 0.9272], ["C", "4a", 0.3288, 0.2151, 0.0784], ["C", "4a", 0.3698, 0.1583, 0.1879], ["C", "4a", 0.3827, 0.21, 0.3048], ["C", "4a", 0.3729, 0.4887, 0.8662], ["C", "4a", 0.3781, 0.4167, 0.7876], ["H", "4a", -0.0211, 0.3814, 0.9577], ["H", "4a", 0.02, 0.1979, 0.2845], ["H", "4a", 0.1524, 0.4668, 0.2039], ["H", "4a", 0.1508, 0.4533, 0.3668], ["H", "4a", 0.2118, 0.1499, 0.8832], ["H", "4a", 0.2372, 0.044, 0.6611], ["H", "4a", 0.2351, 0.2631, 0.8685], ["H", "4a", 0.2742, 0.3875, 0.3084], ["H", "4a", 0.2763, 0.4055, 0.6842], ["H", "4a", 0.4176, 0.1932, 0.9144], ["H", "4a", 0.3887, 0.0899, 0.1853], ["H", "4a", 0.4924, 0.4393, 0.559], ["O", "4a", 0.2557, 0.2848, 0.5176], ["O", "4a", 0.3189, 0.295, 0.1256], ["O", "4a", 0.432, 0.1696, 0.6809], ["N", "4a", 0.2294, 0.4512, 0.308], ["N", "4a", 0.3546, 0.292, 0.2703], ["N", "4a", 0.4327, 0.1815, 0.4433], ["S", "4a", 0.3196, 0.1979, 0.5418], ["Cl", "4a", 0.0143, 0.489, 0.4866]], "relaxed_in": "r²SCAN+rVV10", "starting_structure": "a measured one from the Crystallography Open Database"}, "values": {"refractive_index_at_long_wavelengths": 1.72, "electronic_permittivity": 2.96, "refractive_index_at_589_nm": 1.75, "refractive_index_at_589_nm_by_polarisation": {"at 5° from a": 1.66, "along b": 1.78, "nearly perpendicular to the ab plane": 1.81}, "birefringence_at_long_wavelengths": 0.141, "birefringence_at_589_nm": 0.15, "abbe_number": 29, "onset_of_direct_absorption_at_1_per_μm_eV": 4.88, "onset_above_band_gap_eV": 0.0, "onset_of_direct_absorption_at_10_per_μm_eV": 4.96, "direct_absorption_at_589_nm_per_μm": 0, "efficiency_of_an_ideal_solar_cell_0.5_μm_thick_by_direct_absorption_percent": 0.0}, "ground_state": {"method": "r²SCAN+rVV10", "program": "dft", "energy_above_hull_meV_per_atom": 281, "magnetic_order": "none"}, "notes_on_the_results": {"notes": ["Every transition is moved up by 0.91 eV, which makes the least direct gap 4.88 eV, as in HSE06. That is also its band gap.", "The transition across r²SCAN+rVV10's least direct gap, at the zone-boundary point k = (0, 1, 0), is weak: its Kane energy 2|p|²/m is 0.36 eV, as a mean over polarisations. The first transition at that point whose mean Kane energy is 1 eV or more lies 1.16 eV higher. But absorption is strong just above that gap, so the transition across the least direct gap doesn't describe the edge.", "Some polarisation reaches 1 per μm at 4.88 eV, and at 5.12 eV all of them do, a spread of 0.24 eV. The first polarisation lies at 5° from a and the last nearly perpendicular to the ab plane, 86° apart.", "Up to 12 eV, the mean ε₂, smoothed by 0.1 eV, has peaks of 4.0 at 6.2 eV and 1.3 at 7.6 eV.", "The remaining notes are on the crystal's structure and ground state.", "Its volume ends 7% smaller than in the measured structure from which it began. The calculation leaves out thermal and zero-point expansion."]}, "run_times": {"this_property": ["HSE06 single point with band energies (60 atoms, 12 k-points, bands at 3 k-points): 45 s on 16 vCPUs (Intel Xeon).", "r²SCAN+rVV10 single point with independent-particle optics (60 atoms, 40 k-points, 20-point k-mesh for the optics, 245 bands, k·p interpolation between the k-points): 59 s on 16 vCPUs (Intel Xeon).", "r²SCAN+rVV10 single point with independent-particle optics (60 atoms, 40 k-points, 1 k-point for the optics, 92 empty bands): 52 s on 16 vCPUs (Intel Xeon).", "Together these used 42 vCPU-minutes."]}}